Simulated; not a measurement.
{"material": "amorphous SiO₂/largely crystalline HfO₂ with an oxide layer of 50% Nb and 50% Tl", "family": "dipole layers between amorphous silica and largely crystalline hafnia", "design": {"dopant": "Nb", "codopant": "Tl", "share": 50}, "added_cations_1e14_per_cm2": {"Nb": 3.63, "Tl": 3.63}, "method": "Learned potentials made this structure. NEP89 quenched the two films, and PET-MAD relaxed them, and then, with every mass set to 25 u, melted the middle of the stack at 5000 K, held it at 3200 K for 4.5 ps, cooled it to 1400 K in 9 ps and then to 100 K, and relaxed it. r²SCAN at 500 eV (PAW, Γ point, dipole correction) then relaxed it for up to 12 steps, towards 0.12 eV/Å. Atoms tagged 0 stayed where the potentials put them, and those tagged 2 moved as one body. The undoped stacks' and crystalline oxides' values were calculated beforehand in the DFT code, with the same PAW files. A threshold shift is the vacuum step of a blank, which is the same stack with a layer of HfO₂, less this stack's.", "check_against_measurements": "This method missed its check: for six elements, differences between mean shifts were 0.32 V off, where 0.25 was allowed and predicting no change gives 0.44. That supports a large change's direction, and not its size. The other quantities are unchecked. No measured shift was compared for Nb. No measured shift was compared for Tl.", "limits": "There is no silicon channel, gate metal or fixed charge, and the layer was put at the interface by hand. The potentials have no explicit long-range electrostatics. PET-MAD's energies favour large dipoles more than r²SCAN's do, so it probably exaggerates differences between layers. The slab's free faces can set its gap. The melt's height is fixed by an assumed volume for each oxide, which the added thickness mostly repeats.", "note": "This is one small glass. Its step scatters from glass to glass by 0.6 to 1.2 V, depending on the layer, so only the mean of many is a prediction. A state's shares are as the DFT code divides it among the atoms, and another division would give other shares.", "zero_of_the_shifts": "The blank only adds HfO₂ to HfO₂, which should shift nothing, yet its vacuum step lies 0.26 ± 0.05 V from that of the stack with no layer, for an unknown cause. So the zero of these shifts is unsure by about that much, and those from the blank were mostly more negative than the measured ones.", "threshold_shift_of_all_cells_V": {"mean": -0.577, "standard_error": 0.077, "cells": 125, "mean_from_the_stack_with_no_layer": -0.313}, "r2SCAN": {"vacuum_step_hafnia_less_silica_eV": -1.313, "slab_gap_eV": 3.598, "highest_filled_state_shares": {"O": 0.61, "Si": 0.0, "Hf": 0.03, "Nb": 0.02, "Tl": 0.34}, "lowest_empty_state_shares": {"O": 0.31, "Si": 0.01, "Hf": 0.02, "Nb": 0.66, "Tl": 0.01}, "threshold_shift_V": -0.258, "largest_force_left_eV_per_angstrom": 0.051, "dopants": {"Nb": {"effective_coordination_number": 4.87, "oxygen_bond_angstrom": 1.935, "share_of_its_oxygens_on_Si": 0.31, "share_of_its_oxygens_on_Hf": 0.44}, "Tl": {"effective_coordination_number": 2.9, "oxygen_bond_angstrom": 2.599, "share_of_its_oxygens_on_Si": 0.25, "share_of_its_oxygens_on_Hf": 0.58}}, "Si_O_Si_bridges": 46, "oxygens_on_one_Si": 5, "O_O_bonds": 0}, "structure_from_the_learned_potentials": {"cell_angstrom": [10.5, 10.5, 30.0], "elements": "O Si Si O O Si Si O O Si O O O O O O Si Si O O O O O Si O O O O O Si O O Si Si Si O O O O O Si O Si O O Si O Si O O O O O O Si Si Si O Si O Si O O O O O Si Si Si O O O O O O O Hf O O Hf Hf O Hf O Hf O O Hf O O O Hf O O Hf O Hf O O Hf O O O O Hf O O O Hf Hf O O O Hf O Hf O Hf O O O Hf O Hf O Hf O O O Hf O O Hf O O Hf O Hf O O O Hf O O O O O O Nb O Nb Tl Tl Nb Tl O O O Tl O O O Nb O", "tags": "01110110100100100000110011110000010110001101001101000110001101001101100012212112121121211212222111121122221221122221211121122112121112212211212211111111111111111111", "positions_angstrom": [[3.617, 1.126, 7.592], [0.737, 0.907, 11.685], [8.232, 0.785, 12.057], [8.199, 0.969, 10.456], [2.63, 7.328, 5.765], [6.347, 6.192, 12.495], [3.357, 1.909, 11.723], [6.095, 4.151, 6.002], [7.709, 7.058, 12.644], [1.507, 3.139, 6.388], [9.418, 0.23, 6.219], [3.827, 8.915, 10.549], [2.141, 4.634, 6.149], [0.182, 6.115, 6.211], [6.204, 2.852, 10.325], [10.441, 2.784, 6.056], [6.279, 2.517, 6.193], [1.749, 6.162, 6.541], [7.219, 9.412, 7.071], [8.988, 1.961, 8.142], [3.973, 0.501, 12.216], [9.821, 1.012, 12.536], [2.459, 2.173, 5.491], [8.832, 9.543, 7.172], [7.784, 2.732, 16.931], [5.324, 6.37, 13.714], [1.245, 7.99, 9.85], [2.168, 6.475, 12.489], [9.32, 8.074, 6.776], [2.61, 7.685, 8.861], [4.846, 8.746, 6.532], [6.202, 2.205, 7.792], [6.778, 5.261, 6.993], [8.686, 8.295, 12.174], [9.443, 6.507, 7.147], [0.26, 1.145, 10.133], [7.121, 1.913, 12.582], [1.699, 2.822, 7.983], [9.465, 6.393, 8.779], [7.808, 2.2, 5.741], [0.597, 6.826, 12.959], [5.59, 6.852, 11.219], [3.26, 8.761, 6.309], [0.002, 6.249, 11.347], [5.09, 1.649, 5.476], [9.194, 1.832, 6.517], [3.085, 1.718, 10.129], [3.208, 9.597, 11.929], [9.324, 9.931, 8.67], [9.09, 8.22, 10.602], [3.969, 6.852, 9.175], [2.619, 8.9, 7.786], [6.53, 4.688, 8.493], [1.618, 10.026, 11.812], [6.112, 3.066, 11.914], [3.077, 2.262, 8.619], [6.088, 8.315, 7.438], [6.265, 6.781, 6.948], [10.282, 7.214, 10.038], [1.789, 2.072, 12.232], [3.602, 1.123, 5.961], [4.491, 2.964, 12.229], [8.343, 5.433, 6.648], [1.749, 6.509, 8.149], [7.92, 9.734, 12.466], [10.067, 8.153, 13.0], [5.746, 3.326, 8.87], [9.35, 0.901, 9.33], [4.923, 7.756, 10.109], [5.972, 8.356, 9.071], [3.092, 10.142, 5.458], [4.138, 3.494, 8.719], [3.786, 7.82, 18.805], [0.197, 7.88, 22.518], [0.246, 9.631, 24.473], [6.231, 1.107, 18.651], [1.612, 9.629, 22.998], [4.13, 9.885, 20.018], [1.708, 0.878, 18.956], [6.86, 2.622, 23.016], [10.483, 8.024, 20.467], [5.449, 0.877, 22.528], [6.757, 4.319, 16.331], [6.486, 9.605, 20.94], [9.452, 4.373, 24.108], [3.572, 7.678, 15.586], [8.304, 9.627, 24.538], [5.189, 4.335, 20.363], [9.464, 9.636, 20.264], [7.972, 4.372, 22.73], [5.084, 3.267, 15.782], [6.86, 6.123, 23.016], [3.047, 9.627, 24.532], [8.306, 6.126, 24.538], [1.611, 2.628, 22.995], [1.487, 9.56, 20.826], [2.488, 9.438, 18.949], [1.351, 6.172, 20.907], [6.625, 5.966, 20.882], [6.864, 9.624, 23.012], [6.605, 7.588, 18.862], [1.073, 2.686, 20.816], [5.49, 2.622, 24.489], [5.445, 4.372, 22.53], [1.61, 6.129, 22.998], [2.726, 7.879, 22.714], [8.782, 4.088, 19.648], [7.975, 7.874, 22.725], [9.45, 7.875, 24.108], [10.486, 4.559, 20.455], [2.366, 6.032, 17.146], [5.446, 7.868, 22.529], [8.305, 2.622, 24.542], [9.452, 0.876, 24.107], [5.491, 6.121, 24.489], [5.446, 0.825, 20.424], [0.195, 4.378, 22.517], [2.642, 6.156, 19.235], [10.325, 7.127, 16.335], [2.764, 2.84, 17.056], [0.248, 2.628, 24.474], [7.7, 2.482, 18.884], [4.04, 2.484, 20.3], [4.194, 4.376, 24.11], [5.49, 9.625, 24.479], [7.719, 5.926, 19.116], [1.455, 7.515, 14.424], [2.729, 0.877, 22.712], [6.635, 2.627, 20.851], [4.194, 7.875, 24.11], [6.431, 4.294, 18.709], [1.249, 4.469, 18.964], [2.463, 2.827, 19.047], [2.725, 4.381, 22.714], [0.246, 6.126, 24.475], [0.152, 0.756, 20.354], [0.2, 0.882, 22.516], [4.195, 0.875, 24.109], [3.785, 4.48, 18.755], [9.447, 1.572, 19.061], [7.977, 0.875, 22.722], [5.313, 7.945, 20.298], [3.048, 2.628, 24.525], [3.048, 6.13, 24.53], [10.359, 5.625, 13.823], [3.662, 8.623, 13.088], [6.611, 4.584, 12.252], [4.142, 6.122, 20.634], [3.678, 4.478, 16.404], [10.444, 4.127, 16.244], [1.664, 7.647, 16.343], [6.025, 7.998, 16.393], [9.548, 4.097, 11.968], [9.541, 5.48, 15.612], [4.808, 0.943, 16.38], [9.386, 6.422, 20.122], [8.126, 5.748, 17.132], [5.177, 5.621, 16.673], [10.321, 1.669, 16.418], [7.922, 4.767, 14.799], [3.075, 5.057, 14.753], [1.2, 7.804, 18.847], [3.434, 6.868, 13.913], [2.002, 9.388, 16.958]]}, "structure_after_r2SCAN": {"cell_angstrom": [10.5, 10.5, 30.0], "elements": "O Si Si O O Si Si O O Si O O O O O O Si Si O O O O O Si O O O O O Si O O Si Si Si O O O O O Si O Si O O Si O Si O O O O O O Si Si Si O Si O Si O O O O O Si Si Si O O O O O O O Hf O O Hf Hf O Hf O Hf O O Hf O O O Hf O O Hf O Hf O O Hf O O O O Hf O O O Hf Hf O O O Hf O Hf O Hf O O O Hf O Hf O Hf O O O Hf O O Hf O O Hf O Hf O O O Hf O O O O O O Nb O Nb Tl Tl Nb Tl O O O Tl O O O Nb O", "tags": "01110110100100100000110011110000010110001101001101000110001101001101100012212112121121211212222111121122221221122221211121122112121112212211212211111111111111111111", "positions_angstrom": [[3.617, 1.126, 7.592], [0.712, 0.86, 11.684], [8.21, 0.738, 12.054], [8.178, 0.93, 10.454], [2.63, 7.328, 5.765], [6.272, 6.148, 12.515], [3.344, 1.823, 11.724], [6.095, 4.151, 6.002], [7.629, 7.026, 12.686], [1.507, 3.139, 6.388], [9.418, 0.23, 6.219], [3.814, 8.87, 10.59], [2.141, 4.634, 6.149], [0.182, 6.115, 6.211], [6.205, 2.848, 10.323], [10.441, 2.784, 6.056], [6.279, 2.517, 6.193], [1.749, 6.162, 6.541], [7.219, 9.412, 7.071], [8.988, 1.961, 8.142], [3.914, 0.404, 12.251], [9.796, 0.957, 12.531], [2.459, 2.173, 5.491], [8.832, 9.543, 7.172], [7.587, 2.458, 17.107], [5.2, 6.293, 13.702], [1.246, 7.944, 9.88], [2.02, 6.254, 12.621], [9.32, 8.074, 6.776], [2.61, 7.685, 8.861], [4.846, 8.746, 6.532], [6.202, 2.205, 7.792], [6.778, 5.261, 6.993], [8.636, 8.24, 12.209], [9.443, 6.507, 7.147], [0.243, 1.134, 10.135], [7.11, 1.874, 12.575], [1.699, 2.822, 7.983], [9.465, 6.393, 8.779], [7.808, 2.2, 5.741], [0.455, 6.68, 13.059], [5.581, 6.806, 11.203], [3.26, 8.761, 6.309], [-0.063, 6.195, 11.369], [5.09, 1.649, 5.476], [9.194, 1.832, 6.517], [3.102, 1.68, 10.12], [3.134, 9.505, 11.969], [9.324, 9.931, 8.67], [9.08, 8.191, 10.642], [3.969, 6.852, 9.175], [2.619, 8.9, 7.786], [6.53, 4.688, 8.493], [1.558, 9.964, 11.804], [6.094, 3.024, 11.915], [3.077, 2.262, 8.619], [6.088, 8.315, 7.438], [6.265, 6.781, 6.948], [10.269, 7.184, 10.069], [1.777, 2.009, 12.224], [3.602, 1.123, 5.961], [4.485, 2.871, 12.232], [8.343, 5.433, 6.648], [1.749, 6.509, 8.149], [7.889, 9.694, 12.481], [9.999, 8.06, 13.06], [5.746, 3.326, 8.87], [9.336, 0.897, 9.334], [4.927, 7.743, 10.114], [5.972, 8.356, 9.071], [3.092, 10.142, 5.458], [4.138, 3.494, 8.719], [3.539, 7.525, 18.988], [-0.104, 7.574, 22.69], [-0.055, 9.325, 24.644], [5.988, 0.811, 18.821], [1.311, 9.324, 23.17], [3.87, 9.612, 20.157], [1.454, 0.589, 19.109], [6.56, 2.317, 23.188], [10.236, 7.721, 20.627], [5.148, 0.572, 22.7], [6.565, 4.046, 16.499], [6.208, 9.296, 21.112], [9.151, 4.068, 24.28], [3.407, 7.469, 15.698], [8.003, 9.321, 24.71], [4.935, 4.035, 20.518], [9.226, 9.334, 20.43], [7.671, 4.067, 22.901], [4.891, 3.006, 15.926], [6.559, 5.818, 23.188], [2.746, 9.322, 24.704], [8.005, 5.821, 24.71], [1.31, 2.323, 23.167], [1.233, 9.261, 20.994], [2.232, 9.146, 19.115], [1.091, 5.865, 21.075], [6.361, 5.674, 21.04], [6.563, 9.319, 23.183], [6.355, 7.279, 19.011], [0.816, 2.392, 20.981], [5.189, 2.317, 24.66], [5.144, 4.066, 22.702], [1.309, 5.824, 23.169], [2.426, 7.574, 22.886], [8.519, 3.785, 19.858], [7.674, 7.569, 22.896], [9.15, 7.57, 24.28], [10.24, 4.256, 20.615], [2.178, 5.775, 17.272], [5.145, 7.562, 22.701], [8.004, 2.317, 24.713], [9.152, 0.57, 24.278], [5.19, 5.815, 24.66], [5.183, 0.525, 20.588], [-0.106, 4.072, 22.688], [2.392, 5.862, 19.394], [10.145, 6.87, 16.422], [2.554, 2.586, 17.19], [-0.053, 2.323, 24.645], [7.452, 2.184, 19.059], [3.784, 2.184, 20.431], [3.893, 4.071, 24.282], [5.189, 9.319, 24.651], [7.476, 5.622, 19.27], [1.312, 7.308, 14.532], [2.428, 0.571, 22.884], [6.363, 2.329, 21.022], [3.893, 7.57, 24.282], [6.194, 3.994, 18.866], [0.996, 4.172, 19.108], [2.214, 2.537, 19.17], [2.424, 4.076, 22.886], [-0.054, 5.821, 24.646], [-0.092, 0.461, 20.514], [-0.101, 0.577, 22.688], [3.894, 0.57, 24.28], [3.544, 4.193, 18.912], [9.192, 1.274, 19.24], [7.676, 0.569, 22.893], [5.068, 7.635, 20.451], [2.747, 2.322, 24.696], [2.747, 5.824, 24.701], [10.11, 5.501, 13.854], [3.473, 8.477, 13.124], [6.572, 4.547, 12.266], [3.874, 5.812, 20.803], [3.489, 4.224, 16.518], [10.237, 3.876, 16.221], [1.478, 7.378, 16.46], [5.892, 7.703, 16.53], [9.511, 4.017, 11.841], [9.317, 5.247, 15.662], [4.508, 0.682, 16.565], [9.148, 6.124, 20.248], [7.963, 5.458, 17.295], [4.984, 5.35, 16.862], [9.964, 1.414, 16.499], [7.666, 4.55, 14.932], [2.986, 4.88, 14.863], [0.964, 7.5, 19.011], [3.294, 6.715, 13.995], [1.784, 9.1, 17.114]]}, "run_times": ["melt and quench of 2 cells with the learned potential PET-MAD, 64 runs (164 atoms): 2,164 to 11,485 s each on 4 vCPUs (AMD EPYC, Intel Xeon).", "r²SCAN relaxation, 126 runs (164 atoms): 118 to 1,470 s each on 16 vCPUs (AMD EPYC, Intel Xeon).", "HSE06 single point, 4 runs (164 atoms): 446 to 1,003 s each on 16 vCPUs (AMD EPYC, Intel Xeon)."]}